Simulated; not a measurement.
{"formula": "Sr3Hf2O7", "space_group": "Ccce", "property": "Seebeck coefficient against doping and temperature", "of": {"carriers": "electrons"}, "method": {"name": "Boltzmann equation at a constant relaxation time, on r²SCAN's bands with spin–orbit coupling", "program": "The DFT code and BoltzTraP2 26.3.1", "known_error": "In our only tests with gaps over 1 eV in r²SCAN, on three oxides and TiCoSb, whose gaps reach 2.2 eV, it fell short of all 14 measured coefficients, typically by a third. Our checks add no k-points between the lines that a note describes, so a value can occasionally be off by several times what they show, above all where many bands cross near an edge, as in a supercell."}, "notes": ["Each mass is that of one parabolic band with as many electrons and the same conductivity or Seebeck coefficient.", "The values without an axis are for grains of all orientations side by side.", "While one sign of carrier conducts, the coefficient depends on how the relaxation time changes with energy, and not on its length. The second set of values has scattering in proportion to the density of states, which in doped crystals missed measurements by more, nearly always falling short, and sometimes had the wrong sign.", "Doping only moves the Fermi level in the static crystal's bands, which is crude at 10²¹ per cm³. Phonon drag and polarons are left out, and whether the crystal can be so doped or so heated isn't calculated.", "The remaining notes are on the crystal's structure and ground state.", "The gap in r²SCAN is typically 20 to 30% too narrow, by our tests."], "caution": "Some of these results are doubtful; see the notes after them.", "structure": {"origin_choice": 2, "cell": {"a": 5.729, "b": 21.286, "c": 5.728}, "sites": [["Sr", "4a", 0, 0.25, 0.25], ["Sr", "8f", 0, 0.0615, 0.25], ["Hf", "8f", 0, 0.6516, 0.25], ["O", "4b", 0, 0.25, 0.75], ["O", "8f", 0, 0.5537, 0.25], ["O", "16i", 0.1992, 0.1532, 0.0507]], "relaxed_in": "r²SCAN", "starting_structure": "a calculated one from the Materials Project"}, "values": {"net_doping_per_cm3": [1e+18, 1e+19, 1e+20, 1e+21], "seebeck_coefficient_microvolt_per_K": {"300 K": [-545, -349, -173, -57], "600 K": [-658, -460, -269, -111], "900 K": [-721, -523, -328, -153]}, "seebeck_coefficient_with_scattering_by_density_of_states_microvolt_per_K": {"300 K": [-487, -291, -113, -30], "600 K": [-585, -388, -199, -64], "900 K": [-647, -449, -256, -98]}, "seebeck_coefficient_by_axis_microvolt_per_K": {"a": {"300 K": [-537, -341, -169, -65], "600 K": [-663, -466, -277, -123], "900 K": [-734, -536, -341, -167]}, "b": {"300 K": [-532, -336, -155, -38], "600 K": [-626, -428, -236, -75], "900 K": [-677, -479, -283, -106]}, "c": {"300 K": [-596, -400, -218, -66], "600 K": [-700, -502, -306, -128], "900 K": [-754, -556, -358, -172]}}, "conductivity_over_relaxation_time_1e18_per_ohm_m_s": {"300 K": [0.029, 0.29, 2.9, 28], "600 K": [0.028, 0.28, 2.8, 27], "900 K": [0.027, 0.27, 2.7, 26]}, "conductivity_over_relaxation_time_by_axis_1e18_per_ohm_m_s": {"a": {"300 K": [0.03, 0.29, 2.8, 29], "600 K": [0.028, 0.28, 2.8, 29], "900 K": [0.029, 0.29, 2.9, 29]}, "b": {"300 K": [0.042, 0.42, 4.0, 26], "600 K": [0.034, 0.34, 3.3, 23], "900 K": [0.028, 0.28, 2.7, 20]}, "c": {"300 K": [0.015, 0.16, 1.8, 28], "600 K": [0.022, 0.22, 2.3, 28], "900 K": [0.025, 0.26, 2.6, 29]}}, "fermi_level_above_the_conduction_band_bottom_eV": {"300 K": [-0.1, -0.04, 0.04, 0.2], "600 K": [-0.26, -0.14, -0.01, 0.19], "900 K": [-0.44, -0.26, -0.08, 0.16]}, "conductivity_mass_in_electron_masses": {"300 K": [0.97, 0.97, 0.99, 1.0], "600 K": [1.0, 1.0, 1.0, 1.1], "900 K": [1.0, 1.0, 1.0, 1.1]}, "seebeck_mass_in_electron_masses": {"300 K": [1.5, 1.5, 1.6, 1.9], "600 K": [1.8, 1.8, 1.8, 2.0], "900 K": [1.9, 1.9, 2.0, 2.1]}, "highest_power_factor_over_relaxation_time_1e10_W_per_m_K2_s": {"300 K": 11, "600 K": 33, "900 K": 61}, "doping_at_that_power_factor_per_cm3": {"300 K": 4e+20, "600 K": 1e+21, "900 K": 1e+21}, "seebeck_coefficient_at_that_power_factor_microvolt_per_K": {"300 K": -97, "600 K": -113, "900 K": -153}, "with_a_coefficient_of_at_least_100_microvolt_per_K": {"highest_power_factor_over_relaxation_time_1e10_W_per_m_K2_s": {"300 K": 11}, "doping_at_that_power_factor_per_cm3": {"300 K": 4e+20}, "seebeck_coefficient_at_that_power_factor_microvolt_per_K": {"300 K": -101}}, "gap_of_these_bands_eV": 4.75}, "ground_state": {"method": "r²SCAN", "program": "dft", "energy_above_hull_meV_per_atom": 11, "magnetic_order": "none"}, "notes_on_the_results": {"notes": ["The bands have a gap of 4.75 eV, against a gap of 4.81 eV without spin–orbit coupling.", "Within 0.3 eV of their bottom, the conduction bands have minima at Γ (one valley), at Γ (one valley, 0.05 eV higher) and at a point near k = (0, 0.53, 0) (2 valleys, 0.28 eV higher). Here k is in the reciprocal axes of the conventional cell. Valleys with a barrier of under 15 meV between them count as one. Where two bands cross, the interpolation can make the crossing look like a valley.", "The sums count the calculated bands' states within 1.2 eV of the band edges, with BoltzTraP2's limit on the Fermi function's argument (fd._FD_XMAX) set to 60. For the second set, our script finds the mean squared velocity at each energy in bins of 0.005 meV, on up to eight randomly shifted k-meshes.", "BoltzTraP2 interpolated the bands from 502 k-points that symmetry leaves distinct, and misses further points near the edges by about 1 meV. The crystal's lattice planes lie up to 10.6 Å apart, so each k-point near a band edge was put on a line of 16 across the zone, at right angles to those planes. As a check, the sums were repeated with lines of half as many, and with a Fourier series that is smoother from one line to the next, each time with other random shifts. That changes the given tables of Seebeck coefficients and conductivities by 1% or less, with a coefficient's size taken as at least 86 μV/K and at most 500.", "The highest power factor is sought among the dopings of 10¹⁷ to 10²¹ per cm³ that give the coefficient the carriers' own sign, and leave the Fermi level within 0.5 eV of the gap. At 900 K it is still rising at one of those limits. At 300 K its coefficient is under 100 μV/K in size, so the carriers' own conduction of heat would leave a poor thermoelectric."]}, "run_times": {"this_property": ["r²SCAN+SOC single point with band energies, 3 runs (24 atoms, 32 k-points): from 68 s (bands at 28 k-points) to 1.8 min (bands at 64 k-points) on 16 vCPUs (Intel Xeon), summing to 4.1 min.", "r²SCAN+SOC single point with band energies, 3 runs (24 atoms, 32 k-points, bands at 135 k-points): 3.0 to 8.9 min each on 16 vCPUs (Intel Xeon), summing to 17 min.", "BoltzTraP2, band interpolation and Boltzmann transport, 3 runs (24 atoms, 28 bands): from 38 s (270 irreducible k-points) to 49 s (502 irreducible k-points) on 4 vCPUs (AMD EPYC), summing to 2.2 min.", "BoltzTraP2, band interpolation and search for valleys (24 atoms, 28 bands, 103 irreducible k-points): 3 s on 4 vCPUs (AMD EPYC).", "Together these used 5.7 vCPU-hours."]}}